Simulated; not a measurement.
{"material": "monolayer InSe on Sc(10-10)", "family": "contacts to monolayer semiconductors", "design": {"channel": "InSe", "contact": "Sc", "face": "(10-10)"}, "method": "r²SCAN+rVV10 with PAW at 420 eV and 0.1 eV of Gaussian smearing relaxes one sheet on a slab at least 6.5 Å thick, from a structure that the learned potential PET-MAD has chosen and relaxed. A metal's values are the mean of two thicknesses. The free sheet's band edges are HSE06's, with spin–orbit shifts from r²SCAN in VASP.", "check_against_measurements": {"summary": "Against published spectra of 18 monolayers on clean conductors (such as those of Bruix et al.), hole barriers were 0.20 eV off (root mean square, and 0.64 at worst), and the change from one channel to another 0.13 eV off, while three monolayer transistors' electron barriers (Xing et al. and Liu et al.) were 0.16 to 0.63 eV under the calculated ones. The change from one contact to another is much less sure: in those spectra it was 0.23 eV off, no better than predicting no change (0.20), and in devices, mostly of thicker flakes that were calculated as one sheet, it was 0.34 eV off against 0.42, a gain that rests on one laboratory's series, with only 5 of 14 large calculated changes measured at half their size or more. One more measured contact gave no result, as its relaxation didn't settle. A later comparison, with one spectrum each of MoSSe, WSSe, PtTe₂, phosphorene, arsenene and PbI₂ (such as that of Sakano et al.), was worse: their hole barriers were 0.38 eV off (0.73 for phosphorene), and a change of channel 0.41 eV, against 0.73 for predicting none. Beyond those, only the dichalcogenides of Mo and W, PtSe₂, InSe and GaSe were compared. The other properties, the metallic compounds and most of the other contacts weren't.", "properties": {"electron barrier": {"bar": "missed, with an error of 0.23 eV in a change of contact in spectra, against 0.20 for predicting no change, though it met the bar in devices and, over all the spectra, for a change of channel", "least_change_taken_as_resolved": "0.45 eV"}, "hole barrier": {"bar": "missed, with an error of 0.23 eV in a change of contact in spectra, against 0.20 for predicting no change, though it met the bar in devices and, over all the spectra, for a change of channel", "least_change_taken_as_resolved": "0.45 eV"}}, "failed": {"a barrier's change between two contacts, against spectra": "an error in a change of 0.23 eV, against a bar of 0.40 and 0.20 for predicting no change, though it beat that against devices"}}, "no_result": "The atoms were still rearranging after 58 steps of relaxation.", "run_times": ["starting structure from the learned potential PET-MAD, 2 runs (98 to 116 atoms): 75 to 98 s each on 16 vCPUs (Intel Xeon).", "r²SCAN+rVV10 relaxation in our DFT code, 4 runs (98 to 116 atoms): 1,909 to 2,713 s each on 60 vCPUs (AMD EPYC).", "r²SCAN+rVV10 single point in our DFT code (116 atoms): 233 s on 60 vCPUs (AMD EPYC).", "r²SCAN+rVV10 single points on the whole and its two parts in our DFT code (116 atoms): 563 s on 60 vCPUs (AMD EPYC)."]}